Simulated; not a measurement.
{"formula": "C9H9F3N2O3S", "space_group": "P2_1", "property": "spin–orbit splittings at the band edges", "method": {"name": "r²SCAN with spin–orbit coupling", "program": "dft", "known_error": "In our tests on 11 semiconductors with no atom heavier than tellurium, r²SCAN's split-off energies were typically 5% under the measured ones (in Carrier and Wei, arXiv:cond-mat/0403409), while its gaps are usually too narrow, and its spin splittings have had only one test against measurement (Sakano et al., arXiv:1205.3005)."}, "notes": ["The bands, and so the gap, were made self-consistent with spin–orbit coupling, with no atom moved.", "Coordinates of k are in the reciprocal axes of the conventional cell.", "The remaining notes are on the crystal's structure and ground state.", "In a crystal of molecules, the gap in r²SCAN+rVV10 was typically 35 to 45% narrower than by G₀W₀ in our tests."], "structure": {"cell": {"a": 6.76, "b": 9.688, "c": 8.101, "beta": 99.53}, "sites": [["C", "2a", 0.0391, 0, 0.1071], ["C", "2a", 0.1698, 0.4901, 0.8457], ["C", "2a", 0.1687, 0.4786, 0.6569], ["C", "2a", 0.2464, 0.6274, 0.1085], ["C", "2a", 0.2889, 0.6109, 0.9289], ["C", "2a", 0.3147, 0.4003, 0.2478], ["C", "2a", 0.3695, 0.8587, 0.5672], ["C", "2a", 0.438, 0.3146, 0.3471], ["C", "2a", 0.4425, 0.085, 0.7028], ["H", "2a", 0.0982, 0.8984, 0.0853], ["H", "2a", 0.1198, 0.6545, 0.5321], ["H", "2a", 0.1425, 0.0536, 0.203], ["H", "2a", 0.1154, 0.3757, 0.6173], ["H", "2a", 0.1669, 0.3686, 0.1866], ["H", "2a", 0.1848, 0.0293, 0.5455], ["H", "2a", 0.2462, 0.3973, 0.9015], ["H", "2a", 0.2878, 0.7306, 0.1548], ["H", "2a", 0.3225, 0.4885, 0.6324], ["O", "2a", 0.0409, 0.5765, 0.5625], ["O", "2a", 0.2516, 0.787, 0.47], ["O", "2a", 0.3899, 0.2026, 0.7258], ["N", "2a", 0.324, 0.9923, 0.6028], ["N", "2a", 0.3709, 0.5332, 0.2231], ["S", "2a", 0.0199, 0.102, 0.9124], ["F", "2a", 0.2347, 0.7329, 0.8466], ["F", "2a", 0.3855, 0.1837, 0.3679], ["F", "2a", 0.4891, 0.5951, 0.9269]], "relaxed_in": "r²SCAN+rVV10", "starting_structure": "a measured one from the Crystallography Open Database"}, "values": {"r²SCAN_gap_without_the_coupling_eV": 3.62, "r²SCAN_gap_with_the_coupling_eV": 3.62, "valence_top_at": "near k = (0.35, 0.01, 0.42)", "conduction_bottom_at": "near k = (0.46, 0.11, 0.01)", "valence_spin_splitting_meV": 1, "conduction_spin_splitting_meV": 0, "conduction_spin_splitting_coefficient_α_eV_Å": "under 0.05"}, "ground_state": {"method": "r²SCAN+rVV10", "program": "dft", "energy_above_hull_meV_per_atom": 269, "magnetic_order": "none"}, "notes_on_the_results": {"notes": ["Without the coupling, neither edge is a threefold level that lies clear of the other bands, so no split-off energy is given.", "Spins at the valence edge: the band's two branches lie within 1 meV of each other. The edge lies 0.159 Å⁻¹ from the zone-boundary point k = (0.5, 0, −0.5), where time reversal makes them meet, and 6.2 meV higher than the band there. That is more than the splitting, so the edge has been moved by something else, and no linear coefficient describes it.", "Spins at the conduction edge: the band's two branches lie within 1 meV of each other. Near the zone-boundary point k = (0.5, 0, 0) they have no splitting that is linear in k, or one with a coefficient under 0.05 eV Å.", "The remaining notes are on the crystal's structure and ground state.", "Its volume ends 5% smaller than in the measured structure from which it began. The calculation leaves out thermal and zero-point expansion."]}, "run_times": {"this_property": ["r²SCAN single point, 2 runs (54 atoms): 9 s (20 k-points) and 15 s (80 k-points) on 16 vCPUs.", "r²SCAN single point with band energies, 3 runs (54 atoms, 20 k-points): from 21 s (bands at 40 k-points) to 44 s (bands at 70 k-points) on 16 vCPUs (Intel Xeon), summing to 90 s.", "r²SCAN+SOC single point with band energies (54 atoms, 20 k-points, with a search for the band edges over many further k-points): 5.2 min on 16 vCPUs (Intel Xeon).", "Together these used 1.9 vCPU-hours."]}}